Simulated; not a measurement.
{"formula": "Pd9PtAu2", "space_group": "P4/mmm", "property": "relaxed structure and formation energy", "method": {"name": "r²SCAN", "program": "dft", "known_error": "On alloys and other crystals with few anions or none in our tests, it missed measured formation enthalpies by 0.05 eV per atom and volumes by 1.5% on average. Its competing phases and elements may have used any of our builds. Put on one zero, their energies agreed within 0.13 meV per atom in nine of ten, but about one magnetic run in fifty ended in another state."}, "notes": ["A learned potential took the relaxation's first steps, and DFT finished it. No distortion of lower symmetry was looked for, except any that an order of spins or orbitals brings, so the crystal may be unstable against one.", "The values with spin–orbit coupling rest on a further run, with no atom moved and the spins started along c. All the others leave it out.", "The hull is built from a list of measured and predicted phases of these elements, in the same method. Most of those were relaxed by a learned potential and then loosely by DFT, which in a few left the potential's cell as it was.", "In our tests the cohesive energies of 22 transition metals missed by 0.4 eV per atom on average, and a compound carries its elements' errors in proportion.", "The states at the Fermi level are averaged over about 0.1 eV.", "A label such as Pd1 counts that element's sites, in the structure's order.", "The formation energy is relative to fcc Pd (ferromagnetic in r²SCAN, unlike the real metal; the moments lower that metal by about 10 meV per Pd atom), fcc Pt and fcc Au.", "Our list of phases has no other structure of this formula, so none was compared.", "The magnetic orders were compared without spin–orbit coupling, which is strong on Pt, and can change which is lowest."], "caution": "Some of these results are doubtful; see the notes after them.", "structure": {"cell": {"a": 3.948, "c": 11.845}, "sites": [["Pd", "1a", 0, 0, 0], ["Pd", "2e", 0, 0.5, 0.5], ["Pd", "2g", 0, 0, 0.3317], ["Pd", "4i", 0, 0.5, 0.1629], ["Pt", "1c", 0.5, 0.5, 0], ["Au", "2h", 0.5, 0.5, 0.3316]], "relaxed_in": "r²SCAN", "before_relaxation": {"source": "a calculated one from the Alexandria database", "space_group": "P4/mmm", "cell": {"a": 3.988, "c": 11.934}, "sites": [["Pd", "1a", 0, 0, 0], ["Pd", "2e", 0, 0.5, 0.5], ["Pd", "2g", 0, 0, 0.3321], ["Pd", "4i", 0, 0.5, 0.1629], ["Pt", "1c", 0.5, 0.5, 0], ["Au", "2h", 0.5, 0.5, 0.3313]]}}, "values": {"formation_energy_eV_per_atom": -0.041, "energy_above_hull_meV_per_atom": 6, "cohesive_energy_eV_per_atom": 4.16, "band_gap_eV": 0.0, "states_at_fermi_level_per_eV_per_atom": 1.26, "unenhanced_sommerfeld_coefficient_mJ_per_K2_per_mol_of_atoms": 2.97, "density_g_per_cm3": 13.91, "volume_Å3_per_atom": 15.39, "magnetic_order": "ferromagnetic", "kind_of_order_is_decided_in_this_method": true, "net_moment_μB_per_formula_unit": 2.92, "formation_energy_with_spin_orbit_eV_per_atom": -0.049, "band_gap_with_spin_orbit_eV": 0.0, "states_at_fermi_level_with_spin_orbit_per_eV_per_atom": 1.41, "dimensions_of_bonding": 3, "is_polar": false, "nearest_neighbours_Å": {"Pd–Pd": 2.76, "Pd–Pt": 2.76, "Pd–Au": 2.79}, "neighbours": {"Pd1": "8 Pd at 2.76 Å and 4 Pt at 2.79 Å [cuboctahedron]", "Pd2": "8 Pd (4 at 2.79 and 4 at 2.81 Å) and 4 Au at 2.81 Å [cuboctahedron]", "Pd3": "4 Au at 2.79 Å and 8 Pd at 2.81 Å [cuboctahedron]", "Pd4": "8 Pd (2 at 2.76, 4 at 2.79 and 2 at 2.81 Å), 2 Pt at 2.76 Å and 2 Au at 2.81 Å [cuboctahedron]", "Pt": "12 Pd (8 at 2.76 and 4 at 2.79 Å) [cuboctahedron]", "Au": "12 Pd (4 at 2.79 and 8 at 2.81 Å) [cuboctahedron]"}, "shortest_distances_of_other_pairs_Å": {"Pt–Au": 3.93, "Pt–Pt": 3.95, "Au–Au": 3.95}, "lowest_mixture_of_other_formulas": [{"formula": "Pd7Pt", "space_group": "Fm-3m", "share_of_atoms": 0.667, "formation_energy_eV_per_atom": -0.015, "structure_is_from": "Alexandria"}, {"formula": "PdAu", "space_group": "I4_1/amd", "share_of_atoms": 0.333, "formation_energy_eV_per_atom": -0.111, "structure_is_from": "our own calculations"}], "energy_above_that_mixture_meV_per_atom": 6}, "notes_on_the_results": {"notes": ["The relaxed crystal is itself among the listed phases, one from Alexandria.", "DFT often gives a metal weak moments that the real one lacks, so this one's may not be real."]}, "run_times": {"relaxation_and_ground_state": ["The learned potential PET-MAD, first guess at the structure, which DFT may not use (12 atoms): 16 s on 4 vCPUs (AMD EPYC).", "r²SCAN single point, 13 runs (12 atoms): from 14 s (50 k-points, spin-polarised) to 42 s (256 k-points, spin-polarised, light settings) on 4 vCPUs (AMD EPYC), summing to 6.0 min.", "r²SCAN single point, 3 runs (12 atoms, spin-polarised): from 13 s (256 k-points, light settings) to 17 s (486 k-points) on 16 vCPUs (AMD EPYC), summing to 46 s.", "r²SCAN relaxation, 2 runs (12 atoms, spin-polarised): 16 s (196 k-points, 5 steps) and 27 s (486 k-points, 4 steps) on 16 vCPUs (AMD EPYC).", "r²SCAN single point with band energies (12 atoms, 486 k-points, bands at 126 k-points, spin-polarised): 30 s on 16 vCPUs (AMD EPYC).", "r²SCAN single point with density of states (12 atoms, 128 k-points, 1,024-point k-mesh for the density of states, spin-polarised): 17 s on 16 vCPUs (AMD EPYC).", "r²SCAN+SOC single point with density of states (12 atoms, 128 k-points, 1,024-point k-mesh for the density of states): 52 s on 16 vCPUs (AMD EPYC).", "Together these used 75 vCPU-minutes."]}}